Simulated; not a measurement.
{"formula": "Pt2AuTe3", "space_group": "P-3m1", "property": "Bader charges", "method": {"name": "r²SCAN, with Bader's analysis of the density", "program": "our DFT code", "known_error": "In our tests on over 100 crystals, our DFT code's and VASP's mean charges of an element differed by 0.01 e in the median, and by about 0.3 e at most, in perchlorates, where our DFT code's match a calculation with all the electrons."}, "notes": ["A Bader charge is not an oxidation state: in a salt it's usually smaller, and in an alloy it also counts how the atoms share the space.", "Our own script averages the atoms' charges, and gives any maximum of the density on a bond between two like atoms of a non-metal or metalloid to those atoms.", "Electrons between the atoms, as in an electride, count as an atom's unless the density has a maximum there.", "The values leave out spin–orbit coupling."], "structure": {"cell": {"a": 7.928, "c": 5.223}, "sites": [["Pt", "1a", 0, 0, 0], ["Pt", "3e", 0.5, 0, 0], ["Au", "2d", "1/3", "2/3", 0.3259], ["Te", "6i", 0.1751, 0.8249, 0.7421]], "relaxed_in": "r²SCAN", "starting_structure": "a calculated one from the Alexandria database"}, "values": {"mean_charges_e": {"Pt": -0.4, "Au": -0.08, "Te": 0.29}, "mean_basin_volumes_Å3": {"Pt": 21.0, "Au": 23.5, "Te": 25.5}}, "ground_state": {"method": "r²SCAN", "program": "our DFT code", "energy_above_hull_meV_per_atom": 64, "magnetic_order": "none"}, "run_times": {"this_property": ["Our DFT code, r²SCAN single point with Bader charges (12 atoms, 480 k-points): 7 s on 16 vCPUs (AMD EPYC)."]}}